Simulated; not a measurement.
{"material": "amorphous Sn₀.₆Al₀.₄O₁.₈ on GaN", "family": "amorphous insulators on GaN and silicon carbide", "design": {"channel": "GaN", "host": "Sn", "guest": "Al", "share": 0.4, "nitrogen": 0}, "what": "one periodic stack of amorphous Sn₀.₆Al₀.₄O₁.₈ and GaN(0001), with two interfaces", "formula": "Al18Ga120Sn27H18N120O90", "method": "Quenched from the melt with the learned potential PET-MAD, and partly relaxed in r²SCAN with the channel's inner planes held. The barriers use this stack's line-up, HSE06 edges for the channel, and dielectric-dependent PBE0 edges for the vibrating glass. The channel is two mirrored halves, whose backs are capped with hydrogen and face each other across a gap.", "check_against_measurements": {"summary": "Barriers for holes were compared with 18 photoemission values from three groups, mostly of simple oxides on GaN. A change of insulator within one group's values was 0.63 eV off, against 1.03 eV for predicting no change, but among the metal oxides alone it was hardly better than predicting no change. Barriers for electrons failed the same check (1.6 eV off, no better than no change), and oxynitrides, the interface's own dipole and the other properties are unchecked.", "properties": {"barrier for holes": {"bar": "missed, with an error in a change of 0.63 eV, where 0.5 was allowed and predicting no change gives 1.03", "least_change_taken_as_resolved": "0.65 eV"}}, "failed": {"barrier for electrons": "an error in a change of 1.63 eV, against a bar of 0.50 and 1.60 for predicting no change"}}, "known_limit": "Against 12 measured cases on GaN and SiC, ten of this method's conduction edges were within about 0.8 eV, as often high as low. MgO's was about 3 eV too low, and that of an oxide of Al and Ti 1.5 eV too high. So a change in the barrier for electrons between insulators was no better than predicting none.", "caveats": ["By our own rule, a cell is partly crystallised if its cations' strongest Bragg peak is over half a perfect crystal's. Glassy ones have 0.15 to 0.4 of it, and some lie between.", "The hybrid's gaps of these glasses can miss those of real films by about 2 eV either way. Silica's is 9.9 eV against a measured 8.9 (Afanas'ev and Stesmans, 2000), and MgO's barriers on GaN are 2.3 eV for holes and 0.1 for electrons, against a measured 1.2 and 2.8 (Supardan and colleagues, 2019)."], "quench_ps": 13.8, "partly_crystallised": false, "strongest_bragg_peak_of_the_cations": 0.316, "barriers_ev": {"electrons": -0.568, "holes": 1.375}, "r2scan_gap_at_one_k_point_ev": 1.821, "largest_force_left_ev_angstrom": 0.069, "structure_from_learned_potential": {"lattice_angstrom": [[9.567, 5.524, 0.0], [-9.567, 5.524, 0.0], [0.0, 0.0, 47.894]], "sites_fractional": [["Ga", 0.9969, 0.4951, 0.5878], ["Ga", 0.158, 0.8272, 0.589], ["Ga", 0.999, 0.0008, 0.5884], ["Ga", 0.1638, 0.3317, 0.586], ["Ga", 0.3305, 0.665, 0.5865], ["Ga", 0.3297, 0.1609, 0.585], ["Ga", 0.4955, 0.5028, 0.5825], ["Ga", 0.6663, 0.8342, 0.5871], ["Ga", 0.4961, 0.9939, 0.5826], ["Ga", 0.6623, 0.3292, 0.5836], ["Ga", 0.8295, 0.6619, 0.5869], ["Ga", 0.8302, 0.166, 0.5877], ["N", 0.1622, 0.6642, 0.5741], ["N", 0.3254, 0.9912, 0.5719], ["N", 0.1665, 0.1673, 0.5725], ["N", 0.3273, 0.4994, 0.5717], ["N", 0.4973, 0.8275, 0.5718], ["N", 0.4946, 0.3321, 0.5717], ["N", 0.6681, 0.668, 0.5723], ["N", 0.8338, 0.0014, 0.5735], ["N", 0.6638, 0.1636, 0.5716], ["N", 0.8319, 0.4964, 0.5728], ["N", 0.994, 0.8297, 0.5736], ["N", 0.9975, 0.3321, 0.5728], ["Ga", 0.166, 0.6668, 0.5328], ["Ga", 0.3313, 0.9981, 0.5316], ["Ga", 0.1662, 0.1667, 0.5321], ["Ga", 0.3316, 0.4998, 0.5313], ["Ga", 0.4999, 0.8318, 0.5315], ["Ga", 0.4988, 0.3327, 0.5312], ["Ga", 0.6682, 0.6681, 0.5317], ["Ga", 0.8341, 0.0006, 0.5327], ["Ga", 0.6674, 0.1663, 0.5313], ["Ga", 0.8341, 0.5002, 0.5319], ["Ga", 0.9996, 0.8333, 0.5328], ["Ga", 0.9995, 0.3333, 0.5323], ["N", 0.0, 0.5, 0.5182], ["N", 0.1667, 0.8333, 0.5182], ["N", 0.0, 0.0, 0.5182], ["N", 0.1667, 0.3333, 0.5182], ["N", 0.3333, 0.6667, 0.5182], ["N", 0.3333, 0.1667, 0.5182], ["N", 0.5, 0.5, 0.5182], ["N", 0.6667, 0.8333, 0.5182], ["N", 0.5, 0.0, 0.5182], ["N", 0.6667, 0.3333, 0.5182], ["N", 0.8333, 0.6667, 0.5182], ["N", 0.8333, 0.1667, 0.5182], ["Ga", 0.0, 0.5, 0.4774], ["Ga", 0.1667, 0.8333, 0.4774], ["Ga", 0.0, 0.0, 0.4774], ["Ga", 0.1667, 0.3333, 0.4774], ["Ga", 0.3333, 0.6667, 0.4774], ["Ga", 0.3333, 0.1667, 0.4774], ["Ga", 0.5, 0.5, 0.4774], ["Ga", 0.6667, 0.8333, 0.4774], ["Ga", 0.5, 0.0, 0.4774], ["Ga", 0.6667, 0.3333, 0.4774], ["Ga", 0.8333, 0.6667, 0.4774], ["Ga", 0.8333, 0.1667, 0.4774], ["N", 0.1667, 0.6667, 0.464], ["N", 0.3333, 1.0, 0.464], ["N", 0.1667, 0.1667, 0.464], ["N", 0.3333, 0.5, 0.464], ["N", 0.5, 0.8333, 0.464], ["N", 0.5, 0.3333, 0.464], ["N", 0.6667, 0.6667, 0.464], ["N", 0.8333, 1.0, 0.464], ["N", 0.6667, 0.1667, 0.464], ["N", 0.8333, 0.5, 0.464], ["N", 0.0, 0.8333, 0.464], ["N", 1.0, 0.3333, 0.464], ["Ga", 0.1667, 0.6667, 0.4231], ["Ga", 0.3333, 1.0, 0.4231], ["Ga", 0.1667, 0.1667, 0.4231], ["Ga", 0.3333, 0.5, 0.4231], ["Ga", 0.5, 0.8333, 0.4231], ["Ga", 0.5, 0.3333, 0.4231], ["Ga", 0.6667, 0.6667, 0.4231], ["Ga", 0.8333, 1.0, 0.4231], ["Ga", 0.6667, 0.1667, 0.4231], ["Ga", 0.8333, 0.5, 0.4231], ["Ga", 0.0, 0.8333, 0.4231], ["Ga", 1.0, 0.3333, 0.4231], ["N", 0.0, 0.5, 0.4098], ["N", 0.1667, 0.8333, 0.4098], ["N", 0.0, 0.0, 0.4098], ["N", 0.1667, 0.3333, 0.4098], ["N", 0.3333, 0.6667, 0.4098], ["N", 0.3333, 0.1667, 0.4098], ["N", 0.5, 0.5, 0.4098], ["N", 0.6667, 0.8333, 0.4098], ["N", 0.5, 0.0, 0.4098], ["N", 0.6667, 0.3333, 0.4098], ["N", 0.8333, 0.6667, 0.4098], ["N", 0.8333, 0.1667, 0.4098], ["Ga", 0.0, 0.5, 0.3689], ["Ga", 0.1667, 0.8333, 0.3689], ["Ga", 0.0, 0.0, 0.3689], ["Ga", 0.1667, 0.3333, 0.3689], ["Ga", 0.3333, 0.6667, 0.3689], ["Ga", 0.3333, 0.1667, 0.3689], ["Ga", 0.5, 0.5, 0.3689], ["Ga", 0.6667, 0.8333, 0.3689], ["Ga", 0.5, 0.0, 0.3689], ["Ga", 0.6667, 0.3333, 0.3689], ["Ga", 0.8333, 0.6667, 0.3689], ["Ga", 0.8333, 0.1667, 0.3689], ["N", 0.1667, 0.6667, 0.3555], ["N", 0.3333, 1.0, 0.3555], ["N", 0.1667, 0.1667, 0.3555], ["N", 0.3333, 0.5, 0.3555], ["N", 0.5, 0.8333, 0.3555], ["N", 0.5, 0.3333, 0.3555], ["N", 0.6667, 0.6667, 0.3555], ["N", 0.8333, 1.0, 0.3555], ["N", 0.6667, 0.1667, 0.3555], ["N", 0.8333, 0.5, 0.3555], ["N", 0.0, 0.8333, 0.3555], ["N", 1.0, 0.3333, 0.3555], ["H", 0.3333, 1.0, 0.3343], ["H", 0.1667, 0.1667, 0.3343], ["H", 0.3333, 0.5, 0.3343], ["H", 0.5, 0.8333, 0.3343], ["H", 0.6667, 0.6667, 0.3343], ["H", 0.6667, 0.1667, 0.3343], ["H", 0.8333, 0.5, 0.3343], ["H", 0.0, 0.8333, 0.3343], ["H", 1.0, 0.3333, 0.3343], ["Ga", 0.0022, 0.5045, 0.0018], ["Ga", 0.1775, 0.8405, 0.9989], ["Ga", 0.0134, 0.0091, 0.9968], ["Ga", 0.1719, 0.3402, 0.0002], ["Ga", 0.3369, 0.6693, 0.0004], ["Ga", 0.3418, 0.1721, 0.0008], ["Ga", 0.5042, 0.5043, 0.0012], ["Ga", 0.675, 0.8349, 0.0011], ["Ga", 0.5092, 0.0055, 0.9986], ["Ga", 0.6728, 0.3401, 0.0003], ["Ga", 0.842, 0.6749, 0.0015], ["Ga", 0.8376, 0.1675, 0.9993], ["N", 0.1711, 0.6705, 0.0136], ["N", 0.3452, 0.0072, 0.0138], ["N", 0.1747, 0.1748, 0.0132], ["N", 0.3375, 0.5046, 0.0138], ["N", 0.5055, 0.8361, 0.0129], ["N", 0.507, 0.3397, 0.0141], ["N", 0.6707, 0.6688, 0.0144], ["N", 0.843, 0.0032, 0.0128], ["N", 0.6733, 0.1721, 0.0125], ["N", 0.8373, 0.5041, 0.0145], ["N", 0.0124, 0.8449, 0.0129], ["N", 0.0012, 0.3353, 0.0134], ["Ga", 0.1674, 0.6678, 0.0542], ["Ga", 0.3351, 0.0008, 0.0539], ["Ga", 0.1672, 0.1672, 0.0537], ["Ga", 0.3336, 0.5004, 0.0543], ["Ga", 0.5006, 0.8339, 0.0538], ["Ga", 0.5007, 0.3339, 0.0544], ["Ga", 0.6671, 0.6668, 0.0546], ["Ga", 0.8357, 0.0006, 0.0536], ["Ga", 0.6673, 0.1671, 0.0536], ["Ga", 0.8334, 0.5002, 0.0546], ["Ga", 0.0027, 0.8363, 0.0535], ["Ga", 0.9998, 0.3331, 0.0541], ["N", 0.0, 0.5, 0.0676], ["N", 0.1667, 0.8333, 0.0676], ["N", 0.0, 0.0, 0.0676], ["N", 0.1667, 0.3333, 0.0676], ["N", 0.3333, 0.6667, 0.0676], ["N", 0.3333, 0.1667, 0.0676], ["N", 0.5, 0.5, 0.0676], ["N", 0.6667, 0.8333, 0.0676], ["N", 0.5, 0.0, 0.0676], ["N", 0.6667, 0.3333, 0.0676], ["N", 0.8333, 0.6667, 0.0676], ["N", 0.8333, 0.1667, 0.0676], ["Ga", 0.0, 0.5, 0.1085], ["Ga", 0.1667, 0.8333, 0.1085], ["Ga", 0.0, 0.0, 0.1085], ["Ga", 0.1667, 0.3333, 0.1085], ["Ga", 0.3333, 0.6667, 0.1085], ["Ga", 0.3333, 0.1667, 0.1085], ["Ga", 0.5, 0.5, 0.1085], ["Ga", 0.6667, 0.8333, 0.1085], ["Ga", 0.5, 0.0, 0.1085], ["Ga", 0.6667, 0.3333, 0.1085], ["Ga", 0.8333, 0.6667, 0.1085], ["Ga", 0.8333, 0.1667, 0.1085], ["N", 0.1667, 0.6667, 0.1218], ["N", 0.3333, 1.0, 0.1218], ["N", 0.1667, 0.1667, 0.1218], ["N", 0.3333, 0.5, 0.1218], ["N", 0.5, 0.8333, 0.1218], ["N", 0.5, 0.3333, 0.1218], ["N", 0.6667, 0.6667, 0.1218], ["N", 0.8333, 1.0, 0.1218], ["N", 0.6667, 0.1667, 0.1218], ["N", 0.8333, 0.5, 0.1218], ["N", 0.0, 0.8333, 0.1218], ["N", 1.0, 0.3333, 0.1218], ["Ga", 0.1667, 0.6667, 0.1627], ["Ga", 0.3333, 1.0, 0.1627], ["Ga", 0.1667, 0.1667, 0.1627], ["Ga", 0.3333, 0.5, 0.1627], ["Ga", 0.5, 0.8333, 0.1627], ["Ga", 0.5, 0.3333, 0.1627], ["Ga", 0.6667, 0.6667, 0.1627], ["Ga", 0.8333, 1.0, 0.1627], ["Ga", 0.6667, 0.1667, 0.1627], ["Ga", 0.8333, 0.5, 0.1627], ["Ga", 0.0, 0.8333, 0.1627], ["Ga", 1.0, 0.3333, 0.1627], ["N", 0.0, 0.5, 0.176], ["N", 0.1667, 0.8333, 0.176], ["N", 0.0, 0.0, 0.176], ["N", 0.1667, 0.3333, 0.176], ["N", 0.3333, 0.6667, 0.176], ["N", 0.3333, 0.1667, 0.176], ["N", 0.5, 0.5, 0.176], ["N", 0.6667, 0.8333, 0.176], ["N", 0.5, 0.0, 0.176], ["N", 0.6667, 0.3333, 0.176], ["N", 0.8333, 0.6667, 0.176], ["N", 0.8333, 0.1667, 0.176], ["Ga", 0.0, 0.5, 0.2169], ["Ga", 0.1667, 0.8333, 0.2169], ["Ga", 0.0, 0.0, 0.2169], ["Ga", 0.1667, 0.3333, 0.2169], ["Ga", 0.3333, 0.6667, 0.2169], ["Ga", 0.3333, 0.1667, 0.2169], ["Ga", 0.5, 0.5, 0.2169], ["Ga", 0.6667, 0.8333, 0.2169], ["Ga", 0.5, 0.0, 0.2169], ["Ga", 0.6667, 0.3333, 0.2169], ["Ga", 0.8333, 0.6667, 0.2169], ["Ga", 0.8333, 0.1667, 0.2169], ["N", 0.1667, 0.6667, 0.2303], ["N", 0.3333, 1.0, 0.2303], ["N", 0.1667, 0.1667, 0.2303], ["N", 0.3333, 0.5, 0.2303], ["N", 0.5, 0.8333, 0.2303], ["N", 0.5, 0.3333, 0.2303], ["N", 0.6667, 0.6667, 0.2303], ["N", 0.8333, 1.0, 0.2303], ["N", 0.6667, 0.1667, 0.2303], ["N", 0.8333, 0.5, 0.2303], ["N", 0.0, 0.8333, 0.2303], ["N", 1.0, 0.3333, 0.2303], ["H", 0.3333, 1.0, 0.2516], ["H", 0.1667, 0.1667, 0.2516], ["H", 0.3333, 0.5, 0.2516], ["H", 0.5, 0.8333, 0.2516], ["H", 0.6667, 0.6667, 0.2516], ["H", 0.6667, 0.1667, 0.2516], ["H", 0.8333, 0.5, 0.2516], ["H", 0.0, 0.8333, 0.2516], ["H", 1.0, 0.3333, 0.2516], ["O", 0.3062, 0.9604, 0.9132], ["O", 0.459, 0.5404, 0.7243], ["O", 0.986, 0.8642, 0.7014], ["O", 0.4275, 0.9703, 0.7619], ["Sn", 0.7249, 0.5555, 0.8285], ["O", 0.6865, 0.8326, 0.704], ["Sn", 0.5125, 0.8355, 0.6456], ["O", 0.9948, 0.5167, 0.9626], ["O", 0.5251, 0.7619, 0.8574], ["O", 0.7995, 0.6097, 0.6254], ["Al", 0.5606, 0.6537, 0.8762], ["O", 0.6769, 0.2484, 0.7814], ["O", 0.366, 0.5141, 0.8035], ["O", 0.3366, 0.1193, 0.623], ["Al", 0.0537, 0.85, 0.8457], ["Sn", 0.0131, 0.1962, 0.9365], ["Sn", 0.0058, 0.5242, 0.7186], ["O", 0.6462, 0.9025, 0.7899], ["Sn", 0.3725, 0.8536, 0.9383], ["O", 0.3441, 0.6683, 0.6255], ["O", 0.8558, 0.6865, 0.9646], ["O", 0.8501, 0.031, 0.9156], ["Al", 0.3484, 0.3486, 0.8962], ["O", 0.111, 0.9328, 0.7659], ["O", 0.6669, 0.5382, 0.9243], ["Al", 0.143, 0.8741, 0.6958], ["O", 0.1843, 0.2281, 0.9141], ["Al", 0.5116, 0.6974, 0.7096], ["O", 0.6753, 0.3666, 0.9615], ["O", 0.0145, 0.3611, 0.9171], ["O", 0.4807, 0.9474, 0.673], ["O", 0.6903, 0.8305, 0.9623], ["Al", 0.2414, 0.7711, 0.8283], ["O", 0.2542, 0.2586, 0.7077], ["O", 0.9856, 0.3442, 0.7313], ["O", 0.2635, 0.1633, 0.8068], ["O", 0.8926, 0.7474, 0.8632], ["O", 0.0434, 0.0261, 0.6248], ["O", 0.8163, 0.5162, 0.7891], ["O", 0.2285, 0.8738, 0.9626], ["O", 0.8321, 0.1337, 0.9609], ["Sn", 0.9635, 0.743, 0.7785], ["Sn", 0.6014, 0.9615, 0.8538], ["O", 0.1275, 0.2798, 0.8253], ["O", 0.6321, 0.1087, 0.881], ["Sn", 0.7925, 0.3021, 0.8749], ["O", 0.2455, 0.6906, 0.792], ["O", 0.1267, 0.8218, 0.6276], ["O", 0.503, 0.993, 0.6211], ["O", 0.7159, 0.1327, 0.8236], ["Al", 0.6889, 0.3961, 0.7623], ["O", 0.2083, 0.603, 0.7252], ["Al", 0.2048, 0.1864, 0.8404], ["O", 0.6553, 0.1572, 0.7179], ["O", 0.9538, 0.6736, 0.9102], ["O", 0.9681, 0.3547, 0.8033], ["O", 0.2776, 0.8989, 0.7187], ["Sn", 0.8448, 0.5358, 0.9413], ["Sn", 0.9303, 0.5894, 0.6537], ["O", 0.9961, 0.4918, 0.6274], ["O", 0.4632, 0.8036, 0.7299], ["O", 0.9967, 0.0972, 0.7376], ["O", 0.164, 0.3565, 0.6244], ["Sn", 0.404, 0.3647, 0.7943], ["Sn", 0.5977, 0.4557, 0.6428], ["Al", 0.8112, 0.3564, 0.8064], ["Al", 0.5247, 0.3614, 0.9448], ["Al", 0.4063, 0.3713, 0.7321], ["O", 0.4056, 0.3678, 0.662], ["O", 0.7202, 0.7544, 0.8988], ["Al", 0.7847, 0.613, 0.8914], ["O", 0.157, 0.4285, 0.6757], ["O", 0.1532, 0.3635, 0.9624], ["O", 0.8888, 0.4069, 0.6795], ["O", 0.8064, 0.985, 0.8533], ["O", 0.9352, 0.0411, 0.7967], ["Al", 0.7816, 0.8705, 0.7894], ["O", 0.2664, 0.2947, 0.7607], ["O", 0.0612, 0.6872, 0.6852], ["O", 0.5185, 0.2108, 0.6689], ["O", 0.0663, 0.0634, 0.9592], ["O", 0.7777, 0.4307, 0.9001], ["Al", 0.1364, 0.8059, 0.8998], ["Sn", 0.3254, 0.4965, 0.6498], ["Sn", 0.9047, 0.9352, 0.8846], ["O", 0.4945, 0.5273, 0.6209], ["O", 0.7978, 0.4209, 0.8401], ["O", 0.328, 0.6644, 0.961], ["Sn", 0.5846, 0.667, 0.9351], ["O", 0.1816, 0.8282, 0.8628], ["Sn", 0.8647, 0.9077, 0.7211], ["O", 0.2314, 0.0305, 0.6737], ["O", 0.5466, 0.9943, 0.9605], ["O", 0.0804, 0.7818, 0.8146], ["O", 0.9424, 0.2753, 0.8623], ["Sn", 0.2736, 0.7588, 0.7519], ["O", 0.4938, 0.4971, 0.9621], ["O", 0.1921, 0.6069, 0.843], ["O", 0.828, 0.1944, 0.6248], ["O", 0.5337, 0.4011, 0.7615], ["O", 0.8257, 0.8082, 0.7586], ["O", 0.6675, 0.8456, 0.6248], ["O", 0.4391, 0.5407, 0.9026], ["Sn", 0.9192, 0.1658, 0.8277], ["O", 0.4375, 0.9272, 0.8262], ["Sn", 0.4861, 0.9792, 0.7139], ["O", 0.4325, 0.2747, 0.9147], ["Sn", 0.1147, 0.1058, 0.7729], ["O", 0.3774, 0.1993, 0.9632], ["Al", 0.6951, 0.9757, 0.9423], ["O", 0.6391, 0.5538, 0.8652], ["O", 0.0462, 0.6738, 0.7502], ["O", 0.7889, 0.4487, 0.7309], ["Sn", 0.1806, 0.4872, 0.8128], ["Sn", 0.0799, 0.2686, 0.709], ["O", 0.5431, 0.8336, 0.9222], ["O", 0.5573, 0.3868, 0.8175], ["O", 0.0721, 0.941, 0.9051], ["O", 0.4853, 0.2876, 0.7132], ["Al", 0.1685, 0.9944, 0.6382], ["Al", 0.3606, 0.2169, 0.6844], ["O", 0.7266, 0.506, 0.6748], ["Sn", 0.9821, 0.3071, 0.6503], ["O", 0.6188, 0.3064, 0.6216], ["Al", 0.4966, 0.1334, 0.6365], ["O", 0.46, 0.6688, 0.6728], ["O", 0.2109, 0.6961, 0.9153], ["Sn", 0.2381, 0.0851, 0.9313], ["O", 0.808, 0.7418, 0.8085], ["O", 0.3266, 0.3047, 0.862], ["Sn", 0.5683, 0.0288, 0.7914], ["O", 0.9492, 0.16, 0.6789], ["Sn", 0.1508, 0.5232, 0.9389], ["Sn", 0.6773, 0.325, 0.6979], ["O", 0.0675, 0.0174, 0.8506]]}, "structure_after_r2scan": {"lattice_angstrom": [[9.567, 5.524, 0.0], [-9.567, 5.524, 0.0], [0.0, 0.0, 47.894]], "sites_fractional": [["Ga", 0.996, 0.4926, 0.5877], ["Ga", 0.1579, 0.8251, 0.5883], ["Ga", 0.9979, 0.9978, 0.5881], ["Ga", 0.1627, 0.3288, 0.5855], ["Ga", 0.3288, 0.6617, 0.5862], ["Ga", 0.3288, 0.1589, 0.5847], ["Ga", 0.4945, 0.5008, 0.5824], ["Ga", 0.6653, 0.8319, 0.5872], ["Ga", 0.4953, 0.9911, 0.5827], ["Ga", 0.6617, 0.327, 0.5837], ["Ga", 0.8286, 0.6596, 0.5871], ["Ga", 0.8293, 0.1632, 0.5871], ["N", 0.1611, 0.6612, 0.574], ["N", 0.3259, 0.9902, 0.5718], ["N", 0.1656, 0.1647, 0.5724], ["N", 0.3262, 0.4967, 0.5716], ["N", 0.4962, 0.8249, 0.5719], ["N", 0.4945, 0.3305, 0.5719], ["N", 0.6672, 0.6658, 0.5726], ["N", 0.8324, 0.9983, 0.5735], ["N", 0.6629, 0.1615, 0.5717], ["N", 0.8311, 0.4945, 0.573], ["N", 0.993, 0.8268, 0.5734], ["N", 0.9965, 0.3298, 0.5727], ["Ga", 0.1658, 0.6665, 0.5326], ["Ga", 0.3315, 0.998, 0.5314], ["Ga", 0.1662, 0.1664, 0.5318], ["Ga", 0.3315, 0.4997, 0.5312], ["Ga", 0.4998, 0.8316, 0.5315], ["Ga", 0.4988, 0.3325, 0.5311], ["Ga", 0.6684, 0.668, 0.5318], ["Ga", 0.8338, 0.0, 0.5326], ["Ga", 0.6671, 0.1661, 0.5313], ["Ga", 0.8341, 0.5002, 0.532], ["Ga", 0.9992, 0.8328, 0.5326], ["Ga", 0.9993, 0.3331, 0.5321], ["N", 0.0, 0.5, 0.5182], ["N", 0.1667, 0.8333, 0.5182], ["N", 0.0, 0.0, 0.5182], ["N", 0.1667, 0.3333, 0.5182], ["N", 0.3333, 0.6667, 0.5182], ["N", 0.3333, 0.1667, 0.5182], ["N", 0.5, 0.5, 0.5182], ["N", 0.6667, 0.8333, 0.5182], ["N", 0.5, 0.0, 0.5182], ["N", 0.6667, 0.3333, 0.5182], ["N", 0.8333, 0.6667, 0.5182], ["N", 0.8333, 0.1667, 0.5182], ["Ga", 0.0, 0.5, 0.4774], ["Ga", 0.1667, 0.8333, 0.4774], ["Ga", 0.0, 0.0, 0.4774], ["Ga", 0.1667, 0.3333, 0.4774], ["Ga", 0.3333, 0.6667, 0.4774], ["Ga", 0.3333, 0.1667, 0.4774], ["Ga", 0.5, 0.5, 0.4774], ["Ga", 0.6667, 0.8333, 0.4774], ["Ga", 0.5, 0.0, 0.4774], ["Ga", 0.6667, 0.3333, 0.4774], ["Ga", 0.8333, 0.6667, 0.4774], ["Ga", 0.8333, 0.1667, 0.4774], ["N", 0.1667, 0.6667, 0.464], ["N", 0.3333, 1.0, 0.464], ["N", 0.1667, 0.1667, 0.464], ["N", 0.3333, 0.5, 0.464], ["N", 0.5, 0.8333, 0.464], ["N", 0.5, 0.3333, 0.464], ["N", 0.6667, 0.6667, 0.464], ["N", 0.8333, 1.0, 0.464], ["N", 0.6667, 0.1667, 0.464], ["N", 0.8333, 0.5, 0.464], ["N", 0.0, 0.8333, 0.464], ["N", 1.0, 0.3333, 0.464], ["Ga", 0.1667, 0.6667, 0.4231], ["Ga", 0.3333, 1.0, 0.4231], ["Ga", 0.1667, 0.1667, 0.4231], ["Ga", 0.3333, 0.5, 0.4231], ["Ga", 0.5, 0.8333, 0.4231], ["Ga", 0.5, 0.3333, 0.4231], ["Ga", 0.6667, 0.6667, 0.4231], ["Ga", 0.8333, 1.0, 0.4231], ["Ga", 0.6667, 0.1667, 0.4231], ["Ga", 0.8333, 0.5, 0.4231], ["Ga", 0.0, 0.8333, 0.4231], ["Ga", 1.0, 0.3333, 0.4231], ["N", 0.0, 0.5, 0.4098], ["N", 0.1667, 0.8333, 0.4098], ["N", 0.0, 0.0, 0.4098], ["N", 0.1667, 0.3333, 0.4098], ["N", 0.3333, 0.6667, 0.4098], ["N", 0.3333, 0.1667, 0.4098], ["N", 0.5, 0.5, 0.4098], ["N", 0.6667, 0.8333, 0.4098], ["N", 0.5, 0.0, 0.4098], ["N", 0.6667, 0.3333, 0.4098], ["N", 0.8333, 0.6667, 0.4098], ["N", 0.8333, 0.1667, 0.4098], ["Ga", 0.0, 0.5, 0.3689], ["Ga", 0.1667, 0.8333, 0.3689], ["Ga", 0.0, 0.0, 0.3689], ["Ga", 0.1667, 0.3333, 0.3689], ["Ga", 0.3333, 0.6667, 0.3689], ["Ga", 0.3333, 0.1667, 0.3689], ["Ga", 0.5, 0.5, 0.3689], ["Ga", 0.6667, 0.8333, 0.3689], ["Ga", 0.5, 0.0, 0.3689], ["Ga", 0.6667, 0.3333, 0.3689], ["Ga", 0.8333, 0.6667, 0.3689], ["Ga", 0.8333, 0.1667, 0.3689], ["N", 0.1667, 0.6667, 0.3555], ["N", 0.3333, 1.0, 0.3555], ["N", 0.1667, 0.1667, 0.3555], ["N", 0.3333, 0.5, 0.3555], ["N", 0.5, 0.8333, 0.3555], ["N", 0.5, 0.3333, 0.3555], ["N", 0.6667, 0.6667, 0.3555], ["N", 0.8333, 1.0, 0.3555], ["N", 0.6667, 0.1667, 0.3555], ["N", 0.8333, 0.5, 0.3555], ["N", 0.0, 0.8333, 0.3555], ["N", 1.0, 0.3333, 0.3555], ["H", 0.3333, 1.0, 0.3343], ["H", 0.1667, 0.1667, 0.3343], ["H", 0.3333, 0.5, 0.3343], ["H", 0.5, 0.8333, 0.3343], ["H", 0.6667, 0.6667, 0.3343], ["H", 0.6667, 0.1667, 0.3343], ["H", 0.8333, 0.5, 0.3343], ["H", 0.0, 0.8333, 0.3343], ["H", 1.0, 0.3333, 0.3343], ["Ga", 0.9996, 0.504, 0.0016], ["Ga", 0.1751, 0.8399, 0.9992], ["Ga", 0.0112, 0.0089, 0.9969], ["Ga", 0.1689, 0.3397, 0.9999], ["Ga", 0.3342, 0.6688, 0.0002], ["Ga", 0.3392, 0.1717, 0.0008], ["Ga", 0.5015, 0.5039, 0.001], ["Ga", 0.6723, 0.8342, 0.001], ["Ga", 0.5065, 0.0049, 0.9989], ["Ga", 0.67, 0.3397, 0.0], ["Ga", 0.8393, 0.6744, 0.0015], ["Ga", 0.8347, 0.1666, 0.9993], ["N", 0.1688, 0.6695, 0.0135], ["N", 0.3427, 0.0068, 0.0137], ["N", 0.1725, 0.1747, 0.013], ["N", 0.3348, 0.5039, 0.0135], ["N", 0.5032, 0.8354, 0.0128], ["N", 0.5048, 0.3393, 0.0139], ["N", 0.6682, 0.6684, 0.0143], ["N", 0.8407, 0.0025, 0.0126], ["N", 0.671, 0.172, 0.0124], ["N", 0.8349, 0.5036, 0.0143], ["N", 0.0098, 0.844, 0.0127], ["N", 0.9987, 0.3348, 0.0131], ["Ga", 0.1671, 0.6676, 0.0542], ["Ga", 0.3349, 0.0009, 0.054], ["Ga", 0.167, 0.1673, 0.0538], ["Ga", 0.3332, 0.5003, 0.0543], ["Ga", 0.5002, 0.8337, 0.0539], ["Ga", 0.5006, 0.334, 0.0544], ["Ga", 0.6667, 0.6668, 0.0546], ["Ga", 0.8354, 0.0005, 0.0536], ["Ga", 0.6671, 0.1673, 0.0537], ["Ga", 0.8332, 0.5002, 0.0546], ["Ga", 0.0022, 0.8361, 0.0536], ["Ga", 0.9995, 0.3331, 0.0541], ["N", 0.0, 0.5, 0.0676], ["N", 0.1667, 0.8333, 0.0676], ["N", 0.0, 0.0, 0.0676], ["N", 0.1667, 0.3333, 0.0676], ["N", 0.3333, 0.6667, 0.0676], ["N", 0.3333, 0.1667, 0.0676], ["N", 0.5, 0.5, 0.0676], ["N", 0.6667, 0.8333, 0.0676], ["N", 0.5, 0.0, 0.0676], ["N", 0.6667, 0.3333, 0.0676], ["N", 0.8333, 0.6667, 0.0676], ["N", 0.8333, 0.1667, 0.0676], ["Ga", 0.0, 0.5, 0.1085], ["Ga", 0.1667, 0.8333, 0.1085], ["Ga", 0.0, 0.0, 0.1085], ["Ga", 0.1667, 0.3333, 0.1085], ["Ga", 0.3333, 0.6667, 0.1085], ["Ga", 0.3333, 0.1667, 0.1085], ["Ga", 0.5, 0.5, 0.1085], ["Ga", 0.6667, 0.8333, 0.1085], ["Ga", 0.5, 0.0, 0.1085], ["Ga", 0.6667, 0.3333, 0.1085], ["Ga", 0.8333, 0.6667, 0.1085], ["Ga", 0.8333, 0.1667, 0.1085], ["N", 0.1667, 0.6667, 0.1218], ["N", 0.3333, 1.0, 0.1218], ["N", 0.1667, 0.1667, 0.1218], ["N", 0.3333, 0.5, 0.1218], ["N", 0.5, 0.8333, 0.1218], ["N", 0.5, 0.3333, 0.1218], ["N", 0.6667, 0.6667, 0.1218], ["N", 0.8333, 1.0, 0.1218], ["N", 0.6667, 0.1667, 0.1218], ["N", 0.8333, 0.5, 0.1218], ["N", 0.0, 0.8333, 0.1218], ["N", 1.0, 0.3333, 0.1218], ["Ga", 0.1667, 0.6667, 0.1627], ["Ga", 0.3333, 1.0, 0.1627], ["Ga", 0.1667, 0.1667, 0.1627], ["Ga", 0.3333, 0.5, 0.1627], ["Ga", 0.5, 0.8333, 0.1627], ["Ga", 0.5, 0.3333, 0.1627], ["Ga", 0.6667, 0.6667, 0.1627], ["Ga", 0.8333, 1.0, 0.1627], ["Ga", 0.6667, 0.1667, 0.1627], ["Ga", 0.8333, 0.5, 0.1627], ["Ga", 0.0, 0.8333, 0.1627], ["Ga", 1.0, 0.3333, 0.1627], ["N", 0.0, 0.5, 0.176], ["N", 0.1667, 0.8333, 0.176], ["N", 0.0, 0.0, 0.176], ["N", 0.1667, 0.3333, 0.176], ["N", 0.3333, 0.6667, 0.176], ["N", 0.3333, 0.1667, 0.176], ["N", 0.5, 0.5, 0.176], ["N", 0.6667, 0.8333, 0.176], ["N", 0.5, 0.0, 0.176], ["N", 0.6667, 0.3333, 0.176], ["N", 0.8333, 0.6667, 0.176], ["N", 0.8333, 0.1667, 0.176], ["Ga", 0.0, 0.5, 0.2169], ["Ga", 0.1667, 0.8333, 0.2169], ["Ga", 0.0, 0.0, 0.2169], ["Ga", 0.1667, 0.3333, 0.2169], ["Ga", 0.3333, 0.6667, 0.2169], ["Ga", 0.3333, 0.1667, 0.2169], ["Ga", 0.5, 0.5, 0.2169], ["Ga", 0.6667, 0.8333, 0.2169], ["Ga", 0.5, 0.0, 0.2169], ["Ga", 0.6667, 0.3333, 0.2169], ["Ga", 0.8333, 0.6667, 0.2169], ["Ga", 0.8333, 0.1667, 0.2169], ["N", 0.1667, 0.6667, 0.2303], ["N", 0.3333, 1.0, 0.2303], ["N", 0.1667, 0.1667, 0.2303], ["N", 0.3333, 0.5, 0.2303], ["N", 0.5, 0.8333, 0.2303], ["N", 0.5, 0.3333, 0.2303], ["N", 0.6667, 0.6667, 0.2303], ["N", 0.8333, 1.0, 0.2303], ["N", 0.6667, 0.1667, 0.2303], ["N", 0.8333, 0.5, 0.2303], ["N", 0.0, 0.8333, 0.2303], ["N", 1.0, 0.3333, 0.2303], ["H", 0.3333, 1.0, 0.2516], ["H", 0.1667, 0.1667, 0.2516], ["H", 0.3333, 0.5, 0.2516], ["H", 0.5, 0.8333, 0.2516], ["H", 0.6667, 0.6667, 0.2516], ["H", 0.6667, 0.1667, 0.2516], ["H", 0.8333, 0.5, 0.2516], ["H", 0.0, 0.8333, 0.2516], ["H", 1.0, 0.3333, 0.2516], ["O", 0.2988, 0.9606, 0.9135], ["O", 0.4503, 0.5263, 0.7229], ["O", 0.9731, 0.8454, 0.7018], ["O", 0.4155, 0.9574, 0.7615], ["Sn", 0.7093, 0.5396, 0.8272], ["O", 0.6761, 0.8239, 0.7047], ["Sn", 0.5041, 0.8251, 0.6454], ["O", 0.989, 0.5176, 0.9623], ["O", 0.5167, 0.7604, 0.857], ["O", 0.7945, 0.6024, 0.6259], ["Al", 0.554, 0.6524, 0.8756], ["O", 0.6594, 0.2359, 0.7811], ["O", 0.3497, 0.5093, 0.801], ["O", 0.3327, 0.1169, 0.6229], ["Al", 0.0465, 0.8517, 0.846], ["Sn", 0.0046, 0.1952, 0.9365], ["Sn", 0.9905, 0.5067, 0.7189], ["O", 0.6364, 0.8945, 0.7898], ["Sn", 0.3641, 0.852, 0.9384], ["O", 0.3375, 0.6594, 0.6254], ["O", 0.8422, 0.6829, 0.9644], ["O", 0.8425, 0.0312, 0.9152], ["Al", 0.3386, 0.3491, 0.8959], ["O", 0.1028, 0.9232, 0.7668], ["O", 0.6597, 0.5377, 0.9235], ["Al", 0.1313, 0.8591, 0.695], ["O", 0.1751, 0.2289, 0.9137], ["Al", 0.5016, 0.685, 0.7095], ["O", 0.6684, 0.3653, 0.961], ["O", 0.003, 0.3589, 0.9166], ["O", 0.4718, 0.9298, 0.674], ["O", 0.681, 0.8296, 0.9619], ["Al", 0.2291, 0.766, 0.829], ["O", 0.2455, 0.2462, 0.7068], ["O", 0.9719, 0.3261, 0.7311], ["O", 0.2534, 0.1593, 0.8063], ["O", 0.8893, 0.7569, 0.8646], ["O", 0.0386, 0.0195, 0.6246], ["O", 0.8002, 0.5023, 0.7893], ["O", 0.2203, 0.8694, 0.9626], ["O", 0.8244, 0.1327, 0.9607], ["Sn", 0.953, 0.7337, 0.7788], ["Sn", 0.5943, 0.9603, 0.854], ["O", 0.119, 0.2765, 0.8243], ["O", 0.6298, 0.1093, 0.881], ["Sn", 0.7937, 0.3028, 0.8762], ["O", 0.2313, 0.6843, 0.7922], ["O", 0.1294, 0.8197, 0.6267], ["O", 0.4986, 0.9872, 0.6214], ["O", 0.7092, 0.1291, 0.8224], ["Al", 0.6762, 0.3846, 0.7621], ["O", 0.1917, 0.5855, 0.7261], ["Al", 0.1991, 0.1873, 0.84], ["O", 0.6448, 0.1406, 0.7181], ["O", 0.9467, 0.6762, 0.9104], ["O", 0.9554, 0.347, 0.8027], ["O", 0.2645, 0.8824, 0.7183], ["Sn", 0.8371, 0.5357, 0.9411], ["Sn", 0.917, 0.5699, 0.6541], ["O", 0.9883, 0.4802, 0.6275], ["O", 0.448, 0.7857, 0.7302], ["O", 0.9889, 0.0845, 0.7372], ["O", 0.1601, 0.348, 0.6242], ["Sn", 0.3895, 0.3605, 0.7928], ["Sn", 0.5913, 0.4497, 0.6426], ["Al", 0.7922, 0.3356, 0.8069], ["Al", 0.5175, 0.3609, 0.9445], ["Al", 0.3963, 0.3576, 0.7311], ["O", 0.3997, 0.3573, 0.662], ["O", 0.7102, 0.7538, 0.8986], ["Al", 0.7791, 0.6159, 0.8912], ["O", 0.1491, 0.4179, 0.6756], ["O", 0.1445, 0.3627, 0.9619], ["O", 0.8766, 0.3898, 0.6797], ["O", 0.7979, 0.9821, 0.8531], ["O", 0.9245, 0.0321, 0.7965], ["Al", 0.7709, 0.8606, 0.7895], ["O", 0.2542, 0.2835, 0.7594], ["O", 0.0483, 0.6711, 0.6851], ["O", 0.5081, 0.1933, 0.6691], ["O", 0.0601, 0.063, 0.9589], ["O", 0.7749, 0.4326, 0.8999], ["Al", 0.129, 0.8068, 0.9], ["Sn", 0.3191, 0.4866, 0.6498], ["Sn", 0.897, 0.9346, 0.8848], ["O", 0.4875, 0.5195, 0.6209], ["O", 0.7813, 0.4076, 0.8401], ["O", 0.321, 0.6624, 0.9605], ["Sn", 0.5776, 0.6666, 0.9348], ["O", 0.174, 0.8272, 0.8628], ["Sn", 0.8557, 0.8959, 0.7208], ["O", 0.2204, 0.0177, 0.6736], ["O", 0.5386, 0.994, 0.9604], ["O", 0.0677, 0.7754, 0.8153], ["O", 0.9378, 0.2726, 0.8615], ["Sn", 0.2584, 0.7453, 0.7517], ["O", 0.4888, 0.497, 0.9618], ["O", 0.1809, 0.6008, 0.8432], ["O", 0.8236, 0.1832, 0.6246], ["O", 0.5225, 0.3924, 0.761], ["O", 0.8171, 0.7987, 0.7588], ["O", 0.6602, 0.8365, 0.625], ["O", 0.4319, 0.541, 0.9021], ["Sn", 0.9115, 0.1591, 0.8273], ["O", 0.4283, 0.9227, 0.8263], ["Sn", 0.4745, 0.9633, 0.7143], ["O", 0.4232, 0.2754, 0.9143], ["Sn", 0.1042, 0.0958, 0.7728], ["O", 0.3706, 0.1993, 0.9629], ["Al", 0.6853, 0.9753, 0.9423], ["O", 0.637, 0.5562, 0.8643], ["O", 0.0306, 0.6598, 0.7506], ["O", 0.7763, 0.4328, 0.7308], ["Sn", 0.1668, 0.4827, 0.8124], ["Sn", 0.0723, 0.2574, 0.7087], ["O", 0.5347, 0.835, 0.9217], ["O", 0.5354, 0.3777, 0.8177], ["O", 0.0674, 0.9442, 0.9048], ["O", 0.4742, 0.2701, 0.7134], ["Al", 0.1644, 0.9877, 0.6376], ["Al", 0.3516, 0.2031, 0.6839], ["O", 0.7158, 0.49, 0.675], ["Sn", 0.9782, 0.2937, 0.6497], ["O", 0.6153, 0.3014, 0.6219], ["Al", 0.4913, 0.1283, 0.6358], ["O", 0.4547, 0.6577, 0.6726], ["O", 0.2026, 0.6952, 0.9149], ["Sn", 0.2311, 0.0873, 0.9311], ["O", 0.7951, 0.7302, 0.8086], ["O", 0.3183, 0.308, 0.8616], ["Sn", 0.5549, 0.0174, 0.7911], ["O", 0.9452, 0.1472, 0.6783], ["Sn", 0.1426, 0.522, 0.9383], ["Sn", 0.6656, 0.3067, 0.6977], ["O", 0.0618, 0.02, 0.8503]]}, "definitions": "The barrier for holes is the channel's valence edge less the insulator's, and that for electrons is the insulator's conduction edge less the channel's. By our own rule, the glass's valence edge passes over one filled level for every 20 anions, which in oxides usually puts it 0.2 to 0.7 eV under the highest, and with nitrogen can put it further. Its conduction edge passes over up to as many empty levels that are spread over fewer than ten atoms.", "run_times": ["r²SCAN and HSE06 on the channel's crystal (4 atoms): 11 s on 16 vCPUs (Intel Xeon).", "melt, quench and vibrations of the glass with PET-MAD, 6 runs (112 atoms): 1,920 to 2,768 s each on 4 vCPUs (AMD EPYC).", "r²SCAN relaxation of the glass in the DFT code, 6 runs (112 atoms): 139 to 294 s each on 16 vCPUs (AMD EPYC, Intel Xeon).", "levels of the glass in the DFT code, once with HSE06 and twice with dielectric-dependent PBE0, 6 runs (112 atoms): 239 to 422 s each on 16 vCPUs (AMD EPYC, Intel Xeon).", "melt and quench of the insulator on the channel with PET-MAD, 10 runs (303 atoms): 1,075 to 1,761 s each on 16 vCPUs (AMD EPYC).", "r²SCAN relaxation of the stack in the DFT code, 10 runs (393 atoms): 393 to 1,209 s each on 16 vCPUs (Intel Xeon)."]}